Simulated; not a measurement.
{"formula": "CuPtGaO4", "space_group": "Imma", "property": "lattice thermal conductivity", "of": {"temperature_K": 600}, "method": {"name": "the phonons' Boltzmann equation with three-phonon, four-phonon and isotope scattering, and wave-like tunnelling between branches, on forces from r²SCAN", "program": "The DFT code, phono3py 4.13 and FourPhonon 1.3, with our own scripts for the force constants", "known_error": "In our test of r²SCAN near 300 K on 7 crystals with such strongly damped phonons, it was typically a factor of 1.4 from the measured value, and mostly too low."}, "notes": ["The crystal is taken as perfectly ordered, and any mixing of its elements on one kind of site, as in a solid solution, would usually lower the conductivity, and greatly if their masses differ widely.", "The conductivity is a mean over directions, for the perfect lattice as it is at 0 K, whether or not that survives to this temperature.", "The force constants were fitted to the forces in 100 randomly displaced supercells, with Born charges found by perturbation theory with r²SCAN.", "The strongest bonds set the cubic forces' share, which says little of a loosely held atom.", "The carriers' medians are weighted by the heat that each mode carries, and that of the free path needn't be the product of the other two. These medians follow whichever modes still carry the heat, so more scattering can raise them.", "Branches are counted from the lowest at each wavevector.", "The phonons' mesh has 630 wavevectors, and a listed mode's share of the heat is that of all its equivalent wavevectors together. The modes nearest Γ also stand for the longer waves that the mesh misses, so their shares, and those of the lowest frequencies, depend on the mesh. The four-phonon rates are sampled at random, so the lifetime and share of a mode that is scattered mostly that way can be far off.", "Tunnelling between branches is in the conductivity, and is left out of the shares of the heat and of the medians.", "Wavevectors q are in the reciprocal axes of the conventional cell.", "The values leave out spin–orbit coupling.", "The remaining notes are on the crystal's structure and ground state.", "r²SCAN binds monovalent Cu in oxides too weakly against divalent Cu and the metal, by about 0.1 eV for each Cu atom in our test against measurement. So it makes Cu₂O unstable against CuO and Cu, though the real one is stable.", "r²SCAN puts Cu's and Ag's filled d levels too high, so such a compound's gap is typically 0.8 to 1.5 eV too narrow, and can close."], "caution": "Some of these results are doubtful; see the notes after them.", "structure": {"cell": {"a": 5.892, "b": 6.158, "c": 8.517}, "sites": [["Cu", "4e", 0, 0.25, 0.6358], ["Pt", "4a", 0, 0, 0], ["Ga", "4c", 0.25, 0.25, 0.25], ["O", "8h", 0, 0.033, 0.239], ["O", "8i", 0.2281, 0.25, 0.0141]], "relaxed_in": "r²SCAN", "starting_structure": "a calculated one from the Alexandria database"}, "values": {"conductivity_W_per_m_K": 3.5, "conductivity_by_axis_W_per_m_K": {"a": 3.3, "b": 4.1, "c": 3.2}, "isotopically_pure_conductivity_W_per_m_K": 3.5, "conductivity_in_100_nm_grains_W_per_m_K": 2.7, "conductivity_by_axis_within_one_100_nm_grain_W_per_m_K": {"a": 2.6, "b": 3.1, "c": 2.3}, "frequency_below_which_heat_is_carried_in_100_nm_grains_cm-1": {"50%": 65, "90%": 335}, "percent_of_heat_by_the_lowest_three_branches_in_100_nm_grains": 66, "lattice_thermal_diffusivity_mm2_per_s": 1.0, "isochoric_heat_capacity_MJ_per_m3_K": 3.49, "heat_carriers": {"median_free_path_nm": 25, "median_speed_km_per_s": 2.6, "median_lifetime_ps": 7.7, "percent_of_heat_capacity_that_carries_half_the_heat": 0.55}, "frequency_below_which_heat_is_carried_cm-1": {"50%": 53, "90%": 224}, "percent_of_heat_by_frequency_cm-1": {"0 to 50": 47, "50 to 100": 29, "100 to 150": 5, "150 to 200": 9, "200 to 250": 1, "250 to 300": 1, "300 to 350": 1, "350 to 400": 1, "400 to 450": 2, "over 450": 4}, "percent_of_heat_by_branch": {"1": 26, "2": 33, "3": 16, "4": 0, "5": 0, "6": 0, "7 to 42": 24}, "modes_that_carry_the_most_heat": [{"branch": 2, "at": "q = (0, 0, 1/5)", "equivalent_wavevectors": 2, "frequency_cm-1": 24, "speed_km_per_s": 3.0, "lifetime_ps": 80, "percent_of_heat": 4.0}, {"branch": 2, "at": "q = (0, 1/7, 0)", "equivalent_wavevectors": 2, "frequency_cm-1": 24, "speed_km_per_s": 3.1, "lifetime_ps": 55, "percent_of_heat": 2.9}, {"branch": 2, "at": "q = (1/9, 0, 0)", "equivalent_wavevectors": 2, "frequency_cm-1": 18, "speed_km_per_s": 2.9, "lifetime_ps": 82, "percent_of_heat": 2.8}, {"branch": 3, "at": "q = (0, 1/7, 0)", "equivalent_wavevectors": 2, "frequency_cm-1": 45, "speed_km_per_s": 5.8, "lifetime_ps": 13, "percent_of_heat": 2.4}, {"branch": 1, "at": "q = (1/9, 1/7, 1/5)", "equivalent_wavevectors": 8, "frequency_cm-1": 32, "speed_km_per_s": 2.6, "lifetime_ps": 20, "percent_of_heat": 2.2}, {"branch": 2, "at": "q = (1/9, 0, 1/5)", "equivalent_wavevectors": 4, "frequency_cm-1": 27, "speed_km_per_s": 2.7, "lifetime_ps": 34, "percent_of_heat": 2.2}, {"branch": 3, "at": "q = (1/9, 1/7, 0)", "equivalent_wavevectors": 4, "frequency_cm-1": 53, "speed_km_per_s": 5.3, "lifetime_ps": 8.6, "percent_of_heat": 2.1}, {"branch": 3, "at": "q = (1/9, 0, 0)", "equivalent_wavevectors": 2, "frequency_cm-1": 34, "speed_km_per_s": 5.2, "lifetime_ps": 19, "percent_of_heat": 2.1}], "heat_capacity_weighted_anharmonic_linewidth_percent_of_frequency": 5.7, "that_linewidth_without_four_phonon_scattering_percent": 3.5, "cubic_forces_at_classical_thermal_displacements_percent_of_harmonic": 22, "four_phonon_percent_of_heat_carrying_phonons_scattering": 21, "tunnelling_percent_of_conductivity": 15}, "ground_state": {"method": "r²SCAN", "program": "dft", "energy_above_hull_meV_per_atom": 76, "magnetic_order": "none"}, "notes_on_the_results": {"notes": ["The conductivity would be 29% higher without four-phonon scattering, and unchanged in the relaxation-time approximation.", "Our own correction for the longest sound waves, which phono3py's mesh samples poorly, gives 13% of the conductivity.", "The grains' walls are taken to scatter every phonon. The conductivity in grains includes 0.51 W/(m K) of tunnelling, which was calculated again with the walls' scattering added to the modes' widths. The values by axis within one grain include tunnelling.", "Tunnelling isn't calculated again for the mean values without four-phonon scattering and with one isotope of each element, but is held at 0.51 W/(m K).", "By the fitted force constants, the lowest optical mode at Γ is 104 cm⁻¹, moving the atoms mostly along a, with 99% of its kinetic energy on Cu; and the lowest mode of the waves that double the cell, at q = (1/2, 0, 1/2), is 63 cm⁻¹, with 55% of its kinetic energy on Pt, 23% on Cu and 12% on O. A mode can be low because its atoms are heavy, so these shares needn't show which atom is held most loosely.", "At 600 K its phonons are strongly damped. Heat then also shifts their frequencies, which is left out, and can change the value by a third or more.", "A separate calculation of its harmonic spectrum, by frozen waves, found no imaginary mode at its own wavevectors."]}, "run_times": {"this_property": ["Drawing of randomly displaced supercells: 2 s on 4 vCPUs (AMD EPYC).", "r²SCAN single point, 104 runs: from 10 s (42 atoms, 36 k-points) to 1.9 min (70 atoms, 3×3×3 k-mesh) on 16 vCPUs, summing to 59 min.", "r²SCAN DFPT permittivity and Born charges with their ground state (14 atoms, 288 k-points, further k-points of its own for the field's response): 39 s on 16 vCPUs (AMD EPYC).", "phono3py and FourPhonon, phonon Boltzmann transport with three-phonon scattering and randomly sampled four-phonon processes, after a fit of force constants to given forces (14 atoms, 630 three-phonon q-points): 4.9 min on 16 vCPUs (AMD EPYC).", "Together these used 17 vCPU-hours."]}}